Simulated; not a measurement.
{"formula": "TaRu5Ga4", "space_group": "P4/mmm", "property": "optical response and colour of a metal", "method": {"name": "r²SCAN", "program": "dft", "known_error": "In our tests on 21 metals, its reflectance near 633 nm missed the measured one by 4 percentage points in the median, but by 19 to 28 in copper, TiN and AuAl₂, and in an earlier test by 38 in VN."}, "notes": ["The spectrum is that of independent particles, without local fields or spin–orbit coupling. The free electrons' damping isn't calculated, but taken as 0.1 eV. The transitions between bands are smeared by 0.1 eV, and their lifetimes, which would smooth peaks and dips, are left out.", "A reflectance is a flat surface's at normal incidence, and the colour is that of its mirror reflection in daylight. They and ε are means over polarisations. The film is free-standing and has that mean ε, and the sunlight is AM1.5G. The sphere is far smaller than the wavelength, and a value for a range is a mean over photon energy.", "These are the figures of the magnetic order that is given, and can change much with that order. The plasma energy and colour can be far off if the moments are false.", "The lowest plasmon is taken as the first energy at which ε₁ rises through zero with an ε₂ under 2, or under 5 if that zero is sharp. The strongest peak of energy loss can lie far higher. Over 8 eV ε₁ often grazes zero, so the plasmon can be many eV wide, and another zero could have counted. Its energy hasn't been tested against measurement."], "caution": "The crystal's structure or ground state is in some doubt; see the notes after the results.", "values": {"unscreened_plasma_energy_of_free_electrons_eV": 5.14, "least_unscreened_plasma_energy_over_polarisations_eV": 2.95, "polarisation_of_plasmon_and_onset": "across c", "lowest_plasmon_eV": 21.7, "interband_onset_eV": null, "reflectance_percent": {"450 nm": 48, "550 nm": 47, "633 nm": 45, "650 nm": 44}, "permittivity_at_633_nm": {"ε1": 11, "ε2": 16}, "interband_ε2": {"0.5 eV": 61, "0.75 eV": 32, "1 eV": 13, "1.25 eV": 8.2, "1.5 eV": 8.8, "2 eV": 17, "3 eV": 16, "5 eV": 9.6}, "colour_CIELAB": {"L*": 74, "a*": -2, "b*": -1, "C*": 2}, "sunlight_absorbed_by_an_opaque_piece_percent": 46, "daylight_through_a_10_nm_film_percent": 24, "width_of_hyperbolic_range_eV": 0.0, "absorption_of_a_small_sphere_in_water_um2_per_um3": {"400 to 700 nm": 11, "700 to 1350 nm": 8.8}, "mean_interband_ε2_from_800_to_2500_nm": 21}, "structure": {"cell": {"a": 3.062, "c": 14.918}, "sites": [["Ta", "1a", 0, 0, 0], ["Ru", "1d", 0.5, 0.5, 0.5], ["Ru", "2h", 0.5, 0.5, 0.1031], ["Ru", "2h", 0.5, 0.5, 0.3008], ["Ga", "2g", 0, 0, 0.2075], ["Ga", "2g", 0, 0, 0.4017]], "relaxed_in": "r²SCAN", "starting_structure": "a calculated one from the Alexandria database"}, "ground_state": {"method": "r²SCAN", "program": "dft", "energy_above_hull_meV_per_atom": 57, "magnetic_order": "ferromagnetic", "kind_of_order_is_decided_in_this_method": false}, "notes_on_the_results": {"notes": ["The free electrons' plasma energy is 5.14 eV (5.9 across c and 2.9 along c). The plasmon is given for light polarised across c, where the crystal conducts best. That polarisation's ε₁ first rises through zero at 1.38 eV, but with an ε₂ of 8.4 that is too damped to count as a plasmon. The lowest zero that is sharp, or has little loss, is the plasmon at 21.70 eV.", "Up to 8 eV, the mean ε₂ of the transitions between bands has a local peak of 18 at 2.4 eV. For light polarised across c, the ε₂ of the transitions between bands is already over 1 at 0.3 eV, the lowest energy that is looked at, so no onset is given. A clear window, in which it stays under 1 just above the plasmon, is looked for only where the plasmon lies under 5 eV.", "At 633 nm, depending on the polarisation, it reflects 46% across c and 43% along c, a contrast of 3 points.", "Between 0.5 and 5 eV, a small sphere of it in water absorbs with its most prominent peak at 1.32 eV, where its cross-section for each volume is 16 μm² per μm³ and ε is −2.5 + 8.2i for the polarisation that absorbs most. By 5 eV that cross-section has risen further, to 49. The sphere's plasmon needs ε₁ near −3.5 and a small ε₂.", "From 5.96 eV to 6.71 eV, ε₁ is negative for one polarisation and positive for another, and that is the widest of several such stretches. But to count as hyperbolic it has to be larger in size than ε₂ in both, and no such range is 0.05 eV wide. Within that stretch it comes nearest at 6.08 eV, where ε is 1.9 + 8.8i across c and −0.48 + 9.8i along c.", "The remaining notes are on the crystal's structure and ground state.", "The magnetic order is undecided, since the lowest states are too close to rank with confidence. DFT often gives a metal weak moments that the real one lacks, so this one's may not be real."]}, "run_times": {"this_property": ["r²SCAN single point with independent-particle optics (10 atoms, 676 k-points, 338-point k-mesh for the optics, 148 bands, k·p interpolation between the k-points, spin-polarised): 85 s on 16 vCPUs (AMD EPYC)."]}}